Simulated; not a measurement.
{"formula": "SrCu2Sb2", "space_group": "C2/m", "property": "Mössbauer parameters", "of": {"nucleus": "121Sb"}, "method": {"name": "r²SCAN", "program": "dft", "known_error": "In our tests its isomer shifts missed 16 measured ones by 0.5 mm/s on average, and its quadrupole couplings missed 83 measured ones of various elements, three of them Sb's, by 10% in the median."}, "notes": ["The parameters are for atoms at rest. Velocities are for the γ ray of 37.13 keV. The coupling is eQVzz, for the ground level's tabulated quadrupole moment Q of −543 mb (Stone, IAEA, INDC(NDS)-0833, 2021).", "The isomer shift is against InSb, from the density at the nucleus by a straight line that is fitted to the measured shifts of 16 sites. In our tests that line put InSb itself at +0.47 mm/s, and not at zero. How well it ranks similar crystals hasn't been tested.", "Spin–orbit coupling is left out, which can move the gradients at and beside Sb. In our tests it moved some heavy elements' by next to nothing, and Bi's in Bi₂Se₃ by over half."], "caution": "The crystal's structure or ground state is in some doubt; see the notes after the results.", "structure": {"cell": {"a": 6.507, "b": 6.418, "c": 6.235, "beta": 119.33}, "sites": [["Sr", "2a", 0, 0, 0], ["Cu", "4h", 0, 0.1947, 0.5], ["Sb", "4i", 0.4115, 0, 0.7276]], "relaxed_in": "r²SCAN", "starting_structure": "a calculated one from the Alexandria database"}, "values": {"sites": {"Sb": {"isomer_shift_mm_per_s": 0.61, "quadrupole_coupling_mm_per_s": -13.26, "Vzz_1e21_V_per_m2": 30.3, "asymmetry": 0.26, "Vzz_axis": "at 54° to its shortest bond (to Cu)"}}}, "ground_state": {"method": "r²SCAN", "program": "dft", "energy_above_hull_meV_per_atom": 7, "magnetic_order": "none"}, "notes_on_the_results": {"notes": ["By Löwdin's projections, Sb's valence shell holds 1.60 s and 3.83 p electrons, of which the p orbital along the axis of Vzz holds 1.03 electrons, and the two across it 1.40 each on average. These counts move charge from anions to cations, so they compare only between sites with like neighbours, and to about 0.03 electron. In our tests such counts followed large changes of a gradient, but not always those of about 10%. In a few test crystals an s electron was worth about −19 mm/s of shift, and a p electron +1.", "The remaining notes are on the crystal's structure and ground state.", "The crystal lies 7 meV per atom above another structure of this formula, one from the Materials Project in space group P4/nmm."]}, "run_times": {"this_property": ["r²SCAN single point with electric field gradients, 2 runs (5 atoms): 12 s (1,600 k-points) and 34 s (3,724 k-points) on 16 vCPUs.", "r²SCAN single point (5 atoms, 864 k-points): 52 s on 4 vCPUs (Intel Xeon).", "Together these used 16 vCPU-minutes."]}}